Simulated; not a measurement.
{"formula": "Cs2RbTiF6", "space_group": "P-1", "property": "orbital make-up of the electronic states", "method": {"name": "r²SCAN+U (U = 1.4 eV on Ti), with Löwdin's projections of the states", "program": "our DFT code", "known_error": "In our tests on eleven compounds of Cr to Ni, VASP's U, which acts on other orbitals than our DFT code's, gave the d states 1 to 9 points more of the valence edge, in one made the lowest empty state another band's, and moved the d states' centre up by up to 0.4 eV and the anion's p down by up to 0.6 in the five where those were compared, while another choice of orbitals often changes a share by 10 to 60% of itself."}, "notes": ["Our DFT code projects the states on free atoms' orbitals, made orthogonal by Löwdin's method, and our own script averages over energy, so counts and shares are approximate.", "A shell's centre is the mean energy of the middle 80% of its filled states, over all its element's atoms, and its marks are the means around their 10% and 90% points. Its count includes its share of the bonds, so a formally empty shell has one too.", "What a shell has below the lowest energy that is counted, as in the 2s bands of N, O and F, is left out, so its count can be short.", "Energies are from the valence-band top, and states are counted down to −12 eV, or −17 for Cs 5p and Rb 4p. A shell may have gaps between its marks, so its centre is a mean and needn't be a level. Weight in a distant band can pull a mark far out, and the centre too.", "The U lowers the filled states of the shell that it acts on and raises the empty ones, so these figures depend on its size.", "The shares of the highest filled and the lowest empty state are means over any states that are degenerate with them. Those within 0.3 eV can differ, since a flatter band nearby can outweigh that state.", "The rest of the states lies in shells that aren't named, such as most elements' outer s, or in no orbital, as between the atoms. Most metals' empty p shells aren't projected on, so their neighbours' counts and shares take in part of that weight.", "The empty d shell of Cs isn't projected on, so the other atoms' shares take in part of that weight.", "These states are calculated without spin–orbit coupling, which would split Cs 5p and Rb 4p.", "The remaining notes are on the crystal's structure and ground state.", "In our tests on five chlorides and bromides, the gap in r²SCAN with a U was up to 1.5 eV too narrow. We have tested no fluoride, whose gap may be several eV too narrow.", "r²SCAN+U can choose the wrong magnetic order, or give one to a crystal that really has none.", "A U can give moments to a compound with one d electron that really has none, as it does the metal SrVO₃, and VO₂, whose ions really pair.", "With a U, an order of the d orbitals can distort a crystal far more than it really does."], "caution": "The crystal's structure or ground state is in some doubt; see the notes after the results.", "structure": {"cell": {"a": 6.514, "b": 6.561, "c": 6.57, "alpha": 91.19, "beta": 119.48, "gamma": 119.02}, "sites": [["Cs", "2i", 0.499, 0.7471, 0.2503], ["Rb", "1a", 0, 0, 0], ["Ti", "1g", 0, 0.5, 0.5], ["F", "2i", 0.0083, 0.2976, 0.7261], ["F", "2i", 0.0503, 0.7414, 0.7269], ["F", "2i", 0.428, 0.6923, 0.6877]], "relaxed_in": "r²SCAN+U (U = 1.4 eV on Ti)", "starting_structure": "a calculated one from the Open Quantum Materials Database"}, "values": {"filled_shells": {"Cs 5p": {"electrons_per_atom": 6.0, "centre_eV": -9.28, "lower_mark_eV": -9.5, "upper_mark_eV": -8.7}, "Rb 4p": {"electrons_per_atom": 6.0, "centre_eV": -11.36, "lower_mark_eV": -11.4, "upper_mark_eV": -10.5}, "Ti 3d": {"electrons_per_atom": 2.0, "centre_eV": -3.65, "lower_mark_eV": -6.6, "upper_mark_eV": 0.0}, "F 2p": {"electrons_per_atom": 5.7, "centre_eV": -5.54, "lower_mark_eV": -6.5, "upper_mark_eV": -4.8}}, "shares_within_0.3_eV_of_the_valence_band_top_percent": {"Ti 3d": 83, "F 2p": 14, "the rest": 2}, "shares_within_0.3_eV_of_the_conduction_band_bottom_percent": {"Ti 3d": 88, "F 2p": 9, "the rest": 3}, "shares_of_the_highest_filled_state_percent": {"Ti 3d": 84, "F 2p": 15, "the rest": 1}, "shares_of_the_lowest_empty_state_percent": {"Ti 3d": 86, "F 2p": 7, "the rest": 7}, "other_spins_edge_below_the_valence_band_top_eV": 4.58, "other_spins_edge_above_the_conduction_band_bottom_eV": 0.64, "top_and_bottom_have_opposite_spins": false}, "ground_state": {"method": "r²SCAN+U", "program": "our DFT code", "energy_above_hull_meV_per_atom": 0, "magnetic_order": "ferromagnetic", "kind_of_order_is_decided_in_this_method": false}, "notes_on_the_results": {"notes": ["The highest energy at which Cs 5p holds most of the states is −9.02 eV, and the next band begins 1.95 eV above that. The highest energy at which Rb 4p holds most of the states is −11.27 eV, and the next band begins 1.65 eV above that.", "The remaining notes are on the crystal's structure and ground state.", "The crystal's relaxation began in space group I4/m with 10 atoms in the primitive cell, and didn't keep that symmetry.", "The magnetic order is undecided, since the lowest states are too close to rank with confidence.", "The electrons with a U may settle in several states, and this is the lowest that a search found in this cell."]}, "run_times": {"this_property": ["Our DFT code, r²SCAN+U single point with density of states (10 atoms, 150 k-points, 1,452-point k-mesh for the density of states, spin-polarised): 2.8 min on 16 vCPUs (Intel Xeon)."]}}